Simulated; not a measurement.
{"formula": "NaMnAs", "space_group": "P4/nmm", "property": "refractive index and optical absorption", "method": {"name": "r²SCAN by independent particles, moved to HSE06's gap, without excitons, local fields, phonons or spin–orbit coupling", "program": "dft", "known_error": "We have no test on magnets, and in our tests on 54 other crystals with direct gaps over 1.2 eV, it missed the refractive index measured below the gap by 3% on average."}, "notes": ["In a magnet one shift for all transitions is crude, and those within an ion's own shell, which colour many such crystals, are missing.", "The onsets share the error of HSE06's gap. We have no test on such magnets, and in our tests on 44 magnetic insulators of 3d metals HSE06 missed the measured gap by 0.7 eV on average.", "The remaining notes are on the crystal's structure and ground state.", "r²SCAN can choose the wrong magnetic order, or give one to a crystal that really has none."], "caution": "Some of these results are doubtful; see the notes after them.", "values": {"refractive_index_at_long_wavelengths": 2.88, "electronic_permittivity": 8.31, "refractive_index_at_589_nm": 3.58, "refractive_index_at_589_nm_by_polarisation": {"across c": 3.7, "along c": 3.35}, "birefringence_at_long_wavelengths": 0.255, "birefringence_at_589_nm": 0.347, "abbe_number": null, "onset_of_direct_absorption_at_1_per_μm_eV": 1.85, "onset_above_band_gap_eV": 0.22, "onset_of_direct_absorption_at_10_per_μm_eV": 2.29, "direct_absorption_at_589_nm_per_μm": 7.6, "efficiency_of_an_ideal_solar_cell_0.5_μm_thick_by_direct_absorption_percent": 22.1}, "structure": {"origin_choice": 2, "cell": {"a": 4.178, "c": 7.042}, "sites": [["Na", "2c", 0.25, 0.25, 0.3561], ["Mn", "2a", 0.75, 0.25, 0], ["As", "2c", 0.25, 0.25, 0.7877]], "relaxed_in": "r²SCAN", "starting_structure": "a measured one from the Crystallography Open Database"}, "ground_state": {"method": "r²SCAN", "program": "dft", "energy_above_hull_meV_per_atom": 0, "magnetic_order": "antiferromagnetic"}, "notes_on_the_results": {"notes": ["Every transition is moved up by 0.52 eV, which makes the least direct gap 1.83 eV, as in HSE06. The band gap in HSE06 is 1.64 eV, and without phonons nothing is absorbed between the two.", "The transition across r²SCAN's least direct gap, at Γ, is allowed: its Kane energy 2|p|²/m is 2.18 eV, as a mean over polarisations (3.3 across c and 0.00 along c). That is summed over the 2 transitions within about 0.03 eV of the lowest.", "Some polarisation reaches 1 per μm at 1.84 eV, and at 2.04 eV all of them do, a spread of 0.19 eV. By axis, it is first reached at 1.84 eV across c and 2.04 eV along c.", "Up to 9 eV, the mean ε₂, smoothed, has peaks of 11 at 3.0 eV, 10 at 3.9 eV, 8.2 at 4.9 eV and 8.3 at 6.2 eV.", "Light of 589 nm lies above the direct gap, so the index there is the real part of a complex one, which we haven't tested and which can change fast with the wavelength. The mean index rises by 0.3029 from 656 to 486 nm, for an Abbe number of 8.5, which doesn't count, since the crystal absorbs at or near those wavelengths.", "Sunlight (AM1.5G) offers 24.5 mA/cm² above the band gap of 1.64 eV, of which a film 500 nm thick on a mirror, with no reflection at its front, absorbs 18.1 by direct transitions. With only the radiative loss of a perfect absorber with that gap, a film's efficiency would be 22.1%.", "The remaining notes are on the crystal's structure and ground state.", "Without a U, the gap in r²SCAN of a compound with moments on an open d shell can be several times too narrow."]}, "run_times": {"this_property": ["HSE06 single point with band energies (6 atoms, 75 k-points, bands at 6 k-points, spin-polarised): 23 s on 16 vCPUs (AMD EPYC).", "r²SCAN single point with independent-particle optics, 2 runs (6 atoms, 294 k-points, spin-polarised): 41 s (1 k-point for the optics, 20 empty bands) and 5.1 min (35 empty bands) on 4 vCPUs (AMD EPYC).", "Together these used 29 vCPU-minutes."]}}